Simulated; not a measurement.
{"formula": "NiCrO(PO4)", "space_group": "C2/c", "property": "electronic permittivity and Born charges", "method": {"name": "HSE06 perturbation theory, with the ions held, on the structure from r²SCAN+U (U = 2.4 eV on Ni and 1 eV on Cr), in its magnetic order", "program": "dft", "known_error": "In our tests of HSE06 on 15 magnetic insulators, beside four in which it gave no value or didn't finish, the electronic permittivity was typically 6% from the measured one, and no crystal's mean error was much over 10%, except in two compounds of Eu, whose values were 20 and 51% too high."}, "notes": ["The indices and the reflectance, at normal incidence, hold well below the gap and above the vibrations, and the polarisability is by Clausius and Mossotti's relation. A single permittivity is a mean over directions, and the single index and the reflectance follow from the mean electronic permittivity. The principal indices are listed lowest first, and the birefringence is their spread.", "Tensors have x along a and y in the plane of a and b, and a Born tensor is that of the atom at its site's listed position, with a row for each direction of the field. An element's sites are numbered in the structure's order.", "The structure's stability wasn't tested in HSE06.", "The remaining notes are on the crystal's structure and ground state.", "In our tests on oxides, the gap in r²SCAN with a U missed measured ones by 0.5 eV on average, and was about as often too wide as too narrow.", "r²SCAN+U can choose the wrong magnetic order, or give one to a crystal that really has none."], "caution": "The crystal's structure or ground state is in some doubt; see the notes after the results.", "structure": {"cell": {"a": 7.515, "b": 7.532, "c": 7.095, "beta": 121.72}, "sites": [["Ni", "4a", 0, 0, 0], ["Cr", "4c", 0.25, 0.25, 0], ["P", "4e", 0, 0.3778, 0.25], ["O", "4e", 0, 0.8623, 0.25], ["O", "8f", 0.0672, 0.2552, 0.1259], ["O", "8f", 0.1874, 0.4977, 0.4005]], "relaxed_in": "r²SCAN+U (U = 2.4 eV on Ni and 1 eV on Cr)", "starting_structure": "a calculated one from the Materials Project"}, "values": {"electronic_permittivity": 3.66, "refractive_index": 1.91, "principal_refractive_indices": [1.88, 1.901, 1.96], "birefringence": 0.081, "reflectance_below_the_gap": 0.098, "electronic_polarisability_Å3_per_formula_unit": 9.59, "electronic_permittivity_tensor": [[3.64, 0, 0.15], [0, 3.61, 0], [0.15, 0, 3.73]], "born_charges_e": [{"site": "Ni", "mean": 2.14, "tensor": [[2.12, 0.15, -0.13], [0.24, 2.28, -0.17], [-0.13, -0.14, 2.01]]}, {"site": "Cr", "mean": 3.47, "tensor": [[3.59, 0.33, 0.44], [0.12, 3.29, 0.27], [0.45, 0.42, 3.54]]}, {"site": "P", "mean": 4.24, "tensor": [[4.4, 0, -0.05], [0, 4.39, 0], [-0.07, 0, 3.93]]}, {"site": "O1", "mean": -2.08, "tensor": [[-1.6, 0, -0.58], [0, -1.47, 0], [-0.6, 0, -3.18]]}, {"site": "O2", "mean": -1.96, "tensor": [[-2.35, 0.62, 0.8], [0.61, -1.97, -0.63], [0.83, -0.67, -1.54]]}, {"site": "O3", "mean": -1.93, "tensor": [[-1.9, -0.54, -0.64], [-0.54, -2.28, -0.8], [-0.66, -0.82, -1.61]]}]}, "ground_state": {"method": "r²SCAN+U", "program": "dft", "energy_above_hull_meV_per_atom": 0, "magnetic_order": "ferrimagnetic"}, "notes_on_the_results": {"notes": ["The remaining notes are on the crystal's structure and ground state.", "In rougher runs, whose k-points may differ, another magnetic order lies only 1.0 meV per Ni or Cr atom above the one that is given, and has a gap in r²SCAN+U that is about 0.5 eV wider."]}, "run_times": {"this_property": ["HSE06 single point (16 atoms, 32 k-points, spin-polarised): 25 s on 16 vCPUs (AMD EPYC).", "HSE06 DFPT permittivity and Born charges with their ground state (16 atoms, 32 k-points, further k-points of its own for the field's response, spin-polarised): 9.7 min on 16 vCPUs (Intel Xeon).", "Together these used 2.7 vCPU-hours."]}}